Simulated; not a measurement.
{"formula": "ZnBe3Te4", "space_group": "P-43m", "property": "point defect", "of": {"defect": "Li on Zn's site"}, "method": {"name": "HSE06 supercell at one k-point, with the atoms held where r²SCAN left them after a search in PBEsol, and corrected for its size", "program": "VASP 6.6.1, with our DFT code for the band gap and the permittivities, and pydefect 0.10.1 for the correction", "known_error": "Only two deep acceptors' levels were checked, which were 0.06 and 0.13 eV deeper than measured."}, "notes": ["Charges from +1 to −1 were calculated, in a supercell of 48 atoms whose images lie 10.0 Å apart. There, at one mean-value k-point, away from Γ, VASP relaxed nine defect structures with PBEsol, and then, with r²SCAN, the best at each charge that the defect held. A relaxation stops, often at its first step in the second functional, once it is predicted to gain under 4 meV more in the first or 8 meV in the second, and that gain is counted. One that runs out of steps may have up to 50 meV left. The size correction (after Kumagai and Oba) uses a static permittivity of 8.8.", "Only the nearest neighbours are listed, so longer bonds may be left out.", "The remaining notes are on the crystal's structure and ground state.", "The gap in r²SCAN is typically 20 to 30% too narrow, by our tests.", "With spin–orbit coupling a gap in r²SCAN is usually too narrow, so it needn't be nearer the real one than the gap without."], "caution": "Some of these results are doubtful; see the notes after them.", "structure": {"cell": {"a": 5.777}, "sites": [["Zn", "1a", 0, 0, 0], ["Be", "3c", 0, 0.5, 0.5], ["Te", "4e", 0.2595, 0.2595, 0.2595]], "relaxed_in": "r²SCAN", "starting_structure": "a calculated one, made by putting other elements into a structure from the Materials Project or the Crystallography Open Database and relaxing it with the learned potential PET-OMat"}, "values": {"host_band_gap_eV": 2.71, "stable_charges": [0, -1], "transition_levels": [{"charges": "0/-1", "above_valence_band_eV": 0.12, "below_conduction_band_eV": 2.59, "kind": "shallow acceptor"}]}, "ground_state": {"method": "r²SCAN", "program": "our DFT code", "energy_above_hull_meV_per_atom": 17, "magnetic_order": "none"}, "notes_on_the_results": {"notes": ["VASP then ran HSE06 on four of the defect's structures and on the perfect cell, with the atoms held. Those are the states that were stable in r²SCAN or might become so, and the hybrid hasn't tested any other charge. The valence-band top is the perfect cell's highest level, moved by r²SCAN's step from its k-point to the true top, and the gap of 2.7 eV is HSE06's by our DFT code. These values leave out spin–orbit coupling, which narrows the ground state's gap by 0.28 eV.", "As the Fermi level rises through the gap, the defect's charge goes from 0 to −1. (0/−1) is shallow: no deeper state of its hole was found, and a hydrogen-like model with a calculated band mass of 0.67 free-electron masses binds it by roughly 0.12 eV. No positive state was found to be stable in the gap.", "Counting from the valence-band top, the study from r²SCAN's energies, in the same gap, has (0/−1) shallow, about 0.12 eV from the valence-band top by a hydrogen-like model.", "At a charge of −1, it has 4 Te at 2.60 Å, where Zn had 4 Te at 2.60 Å.", "These further numbers aren't settled. Another state at a charge of 0 isn't counted, since a carrier has a wide orbital, which in so small a cell gains too much by exchange with itself. If it is counted, then by HSE06's own states, at 0 and −1, (0/−1) lies 0.13 eV inside the valence band. The energy of so spread a hole depends on the cell. At its one k-point, the perfect crystal's highest filled level lies 0.60 eV below the valence-band top, and the hole gains up to 0.11 eV by exchange with itself.", "A shallow level's depth isn't the hybrid's own, since the model takes its mass and permittivity from the study in r²SCAN. HSE06 often makes so wide a gap too narrow, by a few tenths of an eV or, in the widest, by over 2 eV, so levels may lie further from one edge or both than is given, and one just inside the true gap may be missed."]}, "run_times": {"this_property": ["Our DFT code, r²SCAN single point (8 atoms, 54 k-points): 6 s on 4 vCPUs (AMD EPYC).", "Our DFT code, HSE06 single point (8 atoms, 54 k-points): 15 s on 16 vCPUs (AMD EPYC).", "Our DFT code, r²SCAN single point with band energies (8 atoms, 5×5×5 k-mesh, bands at 4 k-points): 8 s on 4 vCPUs (AMD EPYC).", "Our DFT code, r²SCAN DFPT Γ-point phonons, permittivity and Born charges with their ground state (8 atoms, 5×5×5 k-mesh, further k-points of its own for the field's response): 18 s on 16 vCPUs (AMD EPYC).", "pydefect, finite-size charge corrections, 13 runs: 2 to 3 s each on 4 vCPUs (AMD EPYC), summing to 31 s.", "Its runs, timed or not, include those on the perfect crystal, and the semilocal search for the defect's structures."]}}